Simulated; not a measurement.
{"formula": "PdGeS3", "space_group": "Cmc2_1", "property": "electric field gradients and quadrupole couplings", "method": {"name": "r²SCAN+rVV10", "program": "dft", "known_error": "In our tests on 74 crystals, 83 quadrupole couplings of various elements lay typically 10% from the measured ones, and within 25% four times in five, though small ones can be far off."}, "notes": ["The gradients are for atoms at rest. Vzz is the tensor's principal value of largest size. A coupling is the size of eQVzz/h, for the isotope's tabulated quadrupole moment Q (Stone, IAEA, INDC(NDS)-0833, 2021). A site's number counts its element's sites in the structure's order."], "caution": "The crystal's structure or ground state is in some doubt; see the notes after the results.", "structure": {"cell": {"a": 3.45, "b": 20.711, "c": 6.006}, "sites": [["Pd", "4a", 0, 0.172, 0], ["Ge", "4a", 0, 0.3865, 0.0457], ["S", "4a", 0, 0.0495, 0.6298], ["S", "4a", 0, 0.2942, 0.2492], ["S", "4a", 0, 0.3827, 0.6731]], "relaxed_in": "r²SCAN+rVV10", "starting_structure": "a calculated one from the Alexandria database"}, "values": {"sites": {"Pd": {"Vzz_1e21_V_per_m2": null}, "Ge": {"Vzz_1e21_V_per_m2": -1.27, "asymmetry": 0.56, "isotope": "73Ge", "quadrupole_coupling_size_MHz": 6.03, "highest_NQR_line_MHz": 0.978}, "S1": {"Vzz_1e21_V_per_m2": -19.0, "asymmetry": 0.43, "Vzz_axis": "at 90° to its shortest bond (to Ge)", "isotope": "33S", "quadrupole_coupling_size_MHz": 31.9, "highest_NQR_line_MHz": 16.4}, "S2": {"Vzz_1e21_V_per_m2": 10.4, "asymmetry": 0.05, "Vzz_axis": "at 14° to its shortest bond (to Ge)", "isotope": "33S", "quadrupole_coupling_size_MHz": 17.4, "highest_NQR_line_MHz": 8.72}, "S3": {"Vzz_1e21_V_per_m2": 10.3, "asymmetry": 0.79, "Vzz_axis": "towards a neighbouring Ge", "isotope": "33S", "quadrupole_coupling_size_MHz": 17.3, "highest_NQR_line_MHz": 9.51}}}, "ground_state": {"method": "r²SCAN+rVV10", "program": "dft", "energy_above_hull_meV_per_atom": 75, "magnetic_order": "none"}, "notes_on_the_results": {"notes": ["In 10²¹ V/m², Vzz comes out as −11.6 (asymmetry 0.11) at Pd. That isn't given as a value, since it's what is left of large parts that cancel, on which our codes have disagreed.", "By Löwdin's projections, S1's p orbital along the axis of Vzz holds 1.81 electrons, and the two across it 1.33 each on average; S2's p orbital along the axis of Vzz holds 1.31 electrons, and the two across it 1.59 each on average; S3's p orbital along the axis of Vzz holds 1.29 electrons, and the two across it 1.58 each on average. These counts move charge from anions to cations, so they compare only between sites with like neighbours, and to about 0.03 electron. In our tests such counts followed large changes of a gradient, but not always those of about 10%.", "The remaining notes are on the crystal's structure and ground state.", "The crystal lies 75 meV per atom above another structure of this formula, one from the Materials Project in space group C2/m.", "At its size, the gap in r²SCAN+rVV10 is typically 20 to 40% too narrow, by our tests, and can be under half the real one."]}, "run_times": {"this_property": ["r²SCAN+rVV10 single point with electric field gradients (10 atoms, 240 k-points): 37 s on 4 vCPUs (Intel Xeon).", "r²SCAN+rVV10 single point (10 atoms, 240 k-points): 38 s on 4 vCPUs (AMD EPYC).", "Together these used 5.0 vCPU-minutes."]}}